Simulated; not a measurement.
{"formula": "Ca2ZnO3", "space_group": "Cmc2_1", "property": "Seebeck coefficient against doping and temperature", "of": {"carriers": "electrons"}, "method": {"name": "Boltzmann equation at a constant relaxation time, on r²SCAN's bands with spin–orbit coupling", "program": "The DFT code and BoltzTraP2 26.3.1", "known_error": "In our only tests with gaps over 1 eV in r²SCAN, on three oxides and TiCoSb, whose gaps reach 2.2 eV, it fell short of all 14 measured coefficients, typically by a third."}, "notes": ["BoltzTraP2 interpolated the bands from 372 k-points that symmetry leaves distinct, and misses further points near the edges by about 4 meV.", "Each mass is that of one parabolic band with as many electrons and the same conductivity or Seebeck coefficient.", "The values without an axis are for grains of all orientations side by side.", "While one sign of carrier conducts, the coefficient depends on how the relaxation time changes with energy, and not on its length. The second set of values has scattering in proportion to the density of states, which in doped crystals missed measurements by more, nearly always falling short, and sometimes had the wrong sign.", "The highest power factor is sought among the dopings of 10¹⁷ to 10²¹ per cm³ that give the coefficient the carriers' own sign, and leave the Fermi level within 0.5 eV of the gap.", "Doping only moves the Fermi level in the static crystal's bands, which is crude at 10²¹ per cm³. Phonon drag and polarons are left out, and whether the crystal can be so doped or so heated isn't calculated.", "The remaining notes are on the crystal's structure and ground state.", "The gap in r²SCAN is typically 20 to 30% too narrow, by our tests."], "caution": "Some of these results are doubtful; see the notes after them.", "structure": {"cell": {"a": 11.246, "b": 6.483, "c": 4.83}, "sites": [["Ca", "8b", 0.1601, 0.1772, 0], ["Zn", "4a", 0, 0.3382, 0.4701], ["O", "4a", 0, 0.3683, 0.051], ["O", "8b", 0.1536, 0.1766, 0.5095]], "relaxed_in": "r²SCAN", "starting_structure": "a calculated one from the Alexandria database"}, "values": {"net_doping_per_cm3": [1e+18, 1e+19, 1e+20, 1e+21], "seebeck_coefficient_microvolt_per_K": {"300 K": [-383, -194, -59, null], "600 K": [-473, -278, -110, null], "900 K": [-527, -330, -150, null]}, "seebeck_coefficient_with_scattering_by_density_of_states_microvolt_per_K": {"300 K": [-333, -152, -37, null], "600 K": [-424, -232, -75, null], "900 K": [-476, -281, -108, null]}, "seebeck_coefficient_by_axis_microvolt_per_K": {"a": {"300 K": [-383, -194, -59, null], "600 K": [-474, -279, -111, null], "900 K": [-528, -331, -151, null]}, "b": {"300 K": [-383, -194, -59, null], "600 K": [-473, -279, -110, null], "900 K": [-527, -331, -150, null]}, "c": {"300 K": [-382, -193, -58, null], "600 K": [-472, -277, -109, null], "900 K": [-525, -329, -149, null]}}, "conductivity_over_relaxation_time_1e18_per_ohm_m_s": {"300 K": [0.066, 0.65, 6.2, null], "600 K": [0.064, 0.64, 6.1, null], "900 K": [0.062, 0.62, 6.0, null]}, "conductivity_over_relaxation_time_by_axis_1e18_per_ohm_m_s": {"a": {"300 K": [0.07, 0.7, 6.7, null], "600 K": [0.069, 0.68, 6.6, null], "900 K": [0.067, 0.67, 6.5, null]}, "b": {"300 K": [0.069, 0.69, 6.6, null], "600 K": [0.068, 0.67, 6.5, null], "900 K": [0.066, 0.66, 6.4, null]}, "c": {"300 K": [0.058, 0.57, 5.4, null], "600 K": [0.056, 0.55, 5.3, null], "900 K": [0.054, 0.54, 5.2, null]}}, "fermi_level_above_the_conduction_band_bottom_eV": {"300 K": [-0.05, 0.02, 0.18, null], "600 K": [-0.15, -0.03, 0.16, null], "900 K": [-0.28, -0.1, 0.14, null]}, "conductivity_mass_in_electron_masses": {"300 K": [0.43, 0.43, 0.45, null], "600 K": [0.44, 0.44, 0.46, null], "900 K": [0.45, 0.45, 0.47, null]}, "seebeck_mass_in_electron_masses": {"300 K": [0.42, 0.42, 0.43, null], "600 K": [0.43, 0.43, 0.43, null], "900 K": [0.43, 0.43, 0.44, null]}, "highest_power_factor_over_relaxation_time_1e10_W_per_m_K2_s": {"300 K": 2.7, "600 K": 7.5, "900 K": 14}, "doping_at_that_power_factor_per_cm3": {"300 K": 2e+19, "600 K": 7e+19, "900 K": 1e+20}, "seebeck_coefficient_at_that_power_factor_microvolt_per_K": {"300 K": -134, "600 K": -134, "900 K": -132}, "gap_of_these_bands_eV": 2.97}, "ground_state": {"method": "r²SCAN", "program": "dft", "energy_above_hull_meV_per_atom": 100, "magnetic_order": "none"}, "notes_on_the_results": {"notes": ["The bands have a gap of 2.97 eV, against a gap of 2.97 eV without spin–orbit coupling.", "Within 0.3 eV of their bottom, the conduction bands have minima at Γ (one valley).", "A null Seebeck coefficient at one doping is where the Fermi level would lie over 0.5 eV beyond the gap, which wasn't calculated."]}, "run_times": {"this_property": ["r²SCAN+SOC single point with band energies, 4 runs (12 atoms, 48 k-points): from 20 s (bands at 52 k-points) to 44 s (bands at 206 k-points) on 16 vCPUs (AMD EPYC), summing to 2.0 min.", "BoltzTraP2, band interpolation and Boltzmann transport (12 atoms, 20 bands, 372 irreducible k-points): 25 s on 4 vCPUs (AMD EPYC).", "BoltzTraP2, band interpolation and search for valleys (12 atoms, 20 bands, 372 irreducible k-points): 15 s on 4 vCPUs (AMD EPYC).", "Together these used 35 vCPU-minutes."]}}